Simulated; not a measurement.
{"formula": "C29H33BNO2P", "space_group": "P1", "property": "orbital make-up of the electronic states", "method": {"name": "r²SCAN+rVV10, with Löwdin's projections of the states", "program": "our DFT code", "known_error": "In our tests on 61 crystals, our DFT code and VASP agreed within 0.05 eV on a centre and 1 point on a share nine times in ten, but another choice of orbitals often changes a share by 10 to 60% of itself, and typically moves a centre by 0.1 eV, or by 0.3 for an early metal's d and 0.7 for a metal's p."}, "notes": ["Our DFT code projects the states on free atoms' orbitals, made orthogonal by Löwdin's method, and our own script averages over energy, so counts and shares are approximate.", "A shell's centre is the mean energy of the middle 80% of its filled states, over all its element's atoms, and its marks are the means around their 10% and 90% points. Its count includes its share of the bonds, so a formally empty shell has one too.", "What a shell has below the lowest energy that is counted, as in the 2s bands of N, O and F, is left out, so its count can be short.", "Energies are from the valence-band top, and states are counted down to −12 eV. A shell may have gaps between its marks, so its centre is a mean and needn't be a level. Weight in a distant band can pull a mark far out, and the centre too.", "The shares of the highest filled and the lowest empty state are means over any states that are degenerate with them. Those within 0.3 eV can differ, since a flatter band nearby can outweigh that state.", "The rest of the states lies in shells that aren't named, such as most elements' outer s, or in no orbital, as between the atoms.", "The remaining notes are on the crystal's structure and ground state.", "In a crystal of molecules, the gap in r²SCAN+rVV10 was typically 35 to 45% narrower than by G₀W₀ in our tests."], "structure": {"cell": {"a": 7.594, "b": 9.191, "c": 10.246, "alpha": 95.06, "beta": 108.44, "gamma": 110.58}, "sites": [["C", "1a", 0, 0, 0], ["C", "1a", -0.0159, 0.3808, 0.9256], ["C", "1a", 0.0137, -0.0003, 0.6391], ["C", "1a", 0.0303, 0.3827, 0.3045], ["C", "1a", 0.0581, 0.995, 0.1422], ["C", "1a", 0.0525, 0.1588, 0.6849], ["C", "1a", 0.1266, 0.3114, 0.4], ["C", "1a", 0.1339, 0.5412, 0.3042], ["C", "1a", 0.1607, 0.9419, 0.6972], ["C", "1a", 0.2, 0.7233, 0.9911], ["C", "1a", 0.2135, 0.4528, 0.9689], ["C", "1a", 0.2377, 0.2615, 0.7885], ["C", "1a", 0.2799, 0.4329, 0.8429], ["C", "1a", 0.3243, 0.3975, 0.4963], ["C", "1a", 0.3318, 0.6288, 0.3977], ["C", "1a", 0.3471, 0.0441, 0.7997], ["C", "1a", 0.3855, 0.2031, 0.8449], ["C", "1a", 0.4267, 0.5564, 0.4957], ["C", "1a", 0.4382, 0.7984, 0.3976], ["C", "1a", 0.4461, 0.9148, 0.4988], ["C", "1a", 0.5289, 0.0755, 0.4988], ["C", "1a", 0.5251, 0.8458, 0.2978], ["C", "1a", 0.6068, 0.1228, 0.3963], ["C", "1a", 0.6068, 0.0084, 0.2982], ["C", "1a", 0.6573, 0.8236, 0.9599], ["C", "1a", 0.7142, 0.8187, 0.1024], ["C", "1a", 0.7261, 0.5755, 0.6752], ["C", "1a", 0.8002, 0.9136, 0.9088], ["C", "1a", 0.9166, 0.9036, 0.1929], ["H", "1a", 0.0485, 0.1884, 0.4023], ["H", "1a", 0.0588, 0.5992, 0.2319], ["H", "1a", 0.0567, 0.6904, 0.0077], ["H", "1a", 0.1109, 0.07, 0.96], ["H", "1a", 0.1302, 0.8177, 0.6615], ["H", "1a", 0.1704, 0.7173, 0.8791], ["H", "1a", 0.2106, 0.4773, 0.6542], ["H", "1a", 0.214, 0.062, 0.2136], ["H", "1a", 0.2777, 0.3898, 0.0433], ["H", "1a", 0.2942, 0.8466, 0.0478], ["H", "1a", 0.3833, 0.8772, 0.5773], ["H", "1a", 0.3965, 0.3395, 0.5699], ["H", "1a", 0.4451, 0.5005, 0.8839], ["H", "1a", 0.4633, 0.0005, 0.8447], ["H", "1a", 0.5304, 0.2828, 0.9254], ["H", "1a", 0.532, 0.1626, 0.579], ["H", "1a", 0.5012, 0.7569, 0.8883], ["H", "1a", 0.4979, 0.4385, 0.2656], ["H", "1a", 0.6678, 0.2476, 0.3925], ["H", "1a", 0.6678, 0.4907, 0.1447], ["H", "1a", 0.671, 0.0459, 0.2201], ["H", "1a", 0.6504, 0.5251, 0.7457], ["H", "1a", 0.7449, 0.4826, 0.6134], ["H", "1a", 0.7782, 0.6185, 0.3434], ["H", "1a", 0.7552, 0.9156, 0.7976], ["H", "1a", 0.8733, 0.6693, 0.7382], ["H", "1a", 0.8752, 0.3176, 0.2314], ["H", "1a", 0.8682, 0.9203, 0.5595], ["H", "1a", 0.9118, 0.4313, 0.8431], ["H", "1a", 0.9242, 0.2524, 0.8852], ["H", "1a", 0.963, 0.8987, 0.3037], ["H", "1a", 0.9388, 0.2044, 0.6394], ["H", "1a", 0.9438, 0.4012, 0.0166], ["B", "1a", 0.6262, 0.5405, 0.2402], ["P", "1a", 0.5322, 0.6973, 0.1706], ["O", "1a", 0.1835, 0.5013, 0.7381], ["O", "1a", 0.6181, 0.6499, 0.5854], ["N", "1a", 0.303, 0.621, 0.0437]], "relaxed_in": "r²SCAN+rVV10", "starting_structure": "a measured one from the Crystallography Open Database"}, "values": {"filled_shells": {"C 2p": {"electrons_per_atom": 2.9, "centre_eV": -4.73, "lower_mark_eV": -9.2, "upper_mark_eV": -1.1}, "H 1s": {"electrons_per_atom": 0.7, "centre_eV": -5.21, "lower_mark_eV": -9.3, "upper_mark_eV": -2.2}, "B 2p": {"electrons_per_atom": 2.8, "centre_eV": -1.89, "lower_mark_eV": -3.5, "upper_mark_eV": -1.2}, "P 3p": {"electrons_per_atom": 2.3, "centre_eV": -4.91, "lower_mark_eV": -8.9, "upper_mark_eV": -1.8}, "O 2p": {"electrons_per_atom": 4.4, "centre_eV": -4.25, "lower_mark_eV": -8.3, "upper_mark_eV": -1.1}, "N 2p": {"electrons_per_atom": 3.6, "centre_eV": -3.9, "lower_mark_eV": -8.7, "upper_mark_eV": 0.0}}, "shares_within_0.3_eV_of_the_valence_band_top_percent": {"C 2p": 51, "N 2p": 26, "O 2p": 12, "H 1s": 7, "B 2p": 1, "the rest": 4}, "shares_within_0.3_eV_of_the_conduction_band_bottom_percent": {"C 2p": 84, "P 3p": 3, "H 1s": 2, "N 2p": 1, "B 2p": 1, "the rest": 10}, "shares_of_the_highest_filled_state_percent": {"N 2p": 46, "C 2p": 37, "H 1s": 8, "O 2p": 2, "B 2p": 1, "the rest": 5}, "shares_of_the_lowest_empty_state_percent": {"C 2p": 82, "P 3p": 3, "H 1s": 2, "B 2p": 1, "N 2p": 1, "the rest": 11}}, "ground_state": {"method": "r²SCAN+rVV10", "program": "our DFT code", "energy_above_hull_meV_per_atom": 217, "magnetic_order": "none"}, "run_times": {"this_property": ["Our DFT code, r²SCAN+rVV10 single point with density of states (67 atoms, 36 k-points, 378-point k-mesh for the density of states): 4.7 min on 16 vCPUs (AMD EPYC)."]}}